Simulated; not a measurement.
{"formula": "Pd15PtSn4", "space_group": "P4/mmm", "property": "electric field gradients and quadrupole couplings", "method": {"name": "r²SCAN", "program": "our DFT code", "known_error": "These runs use's own PAW data, which differ from the ground state's."}, "notes": ["The gradients are for atoms at rest. Vzz is the tensor's principal value of largest size. A coupling is the size of eQVzz/h, for the isotope's tabulated quadrupole moment Q (Stone, IAEA, INDC(NDS)-0833, 2021). A site's number counts its element's sites in the structure's order.", "Spin–orbit coupling is left out, which can move the gradients at and beside Pt and Sn. In our tests it moved some heavy elements' by next to nothing, and Bi's in Bi₂Se₃ by over half.", "We haven't compared a gradient at Pt with measurement, so the known error doesn't cover it."], "caution": "Some of these results are doubtful; see the notes after them.", "structure": {"cell": {"a": 4.001, "c": 19.74}, "sites": [["Pd", "1a", 0, 0, 0], ["Pd", "2e", 0, 0.5, 0.5], ["Pd", "2g", 0, 0, 0.197], ["Pd", "2g", 0, 0, 0.3986], ["Pd", "4i", 0, 0.5, 0.0981], ["Pd", "4i", 0, 0.5, 0.2973], ["Pt", "1c", 0.5, 0.5, 0], ["Sn", "2h", 0.5, 0.5, 0.1957], ["Sn", "2h", 0.5, 0.5, 0.3987]], "relaxed_in": "r²SCAN", "starting_structure": "a calculated one from the Alexandria database"}, "values": {"sites": {"Pd1": {"Vzz_1e21_V_per_m2": -1.29, "asymmetry": 0.0, "isotope": "105Pd", "quadrupole_coupling_size_MHz": 20.5, "highest_NQR_line_MHz": 6.16}, "Pd2": {"Vzz_1e21_V_per_m2": -8.21, "asymmetry": 0.0, "isotope": "105Pd", "quadrupole_coupling_size_MHz": 131, "highest_NQR_line_MHz": 39.3}, "Pd3": {"Vzz_1e21_V_per_m2": -7.21, "asymmetry": 0.0, "isotope": "105Pd", "quadrupole_coupling_size_MHz": 115, "highest_NQR_line_MHz": 34.5}, "Pd4": {"Vzz_1e21_V_per_m2": -8.11, "asymmetry": 0.0, "isotope": "105Pd", "quadrupole_coupling_size_MHz": 129, "highest_NQR_line_MHz": 38.8}, "Pd5": {"Vzz_1e21_V_per_m2": -4.24, "asymmetry": 0.49, "isotope": "105Pd", "quadrupole_coupling_size_MHz": 67.7, "highest_NQR_line_MHz": 19.5}, "Pd6": {"Vzz_1e21_V_per_m2": -8.58, "asymmetry": 0.06, "isotope": "105Pd", "quadrupole_coupling_size_MHz": 137, "highest_NQR_line_MHz": 41.0}, "Pt": {"Vzz_1e21_V_per_m2": -5.56, "asymmetry": 0.0, "Vzz_axis": "along c"}, "Sn1": {"Vzz_1e21_V_per_m2": -1.74, "asymmetry": 0.0}, "Sn2": {"Vzz_1e21_V_per_m2": null}}}, "ground_state": {"method": "r²SCAN", "program": "our DFT code", "energy_above_hull_meV_per_atom": 14, "magnetic_order": "none"}, "notes_on_the_results": {"notes": ["In 10²¹ V/m², Vzz comes out as −0.11 (asymmetry 0.00) at Sn2. That isn't given as a value, since it changes much with the k-points.", "By Löwdin's projections in our DFT code, Pt's d orbitals hold 9.04 electrons, and dxy + dx²−y² − (dxz + dyz)/2 − dz² is −0.08, with z along the axis of Vzz. These counts move charge from anions to cations, so they compare only between sites with like neighbours, and to about 0.03 electron. A positive imbalance makes Vzz more positive, but uneven p orbitals, which aren't counted, often outweigh it.", "The gradient at Pd1, Pd2, Pd3, Pd4, Pd5, Pd6 and Pt is what is left of large parts that cancel. In our repeats of gradients over 0.3 × 10²¹ V/m² that passed our other checks, our DFT code's and VASP's sizes differed by over a quarter at 3 of 36 sites of Pd.", "At Pd1, Pd2, Pd3, Pd4, Pd5, Pd6 and Sn1, a coarser mesh of k-points may change the gradient by up to a quarter, or by 0.04 × 10²¹ V/m² where it is small."]}, "run_times": {"this_property": ["Our DFT code, r²SCAN single point with electric field gradients (20 atoms, 576 k-points): 2.2 min on 4 vCPUs (Intel Xeon).", "Our DFT code, r²SCAN single point with electric field gradients on a coarser k-mesh as a check (20 atoms, 288 k-points): 71 s on 4 vCPUs (Intel Xeon).", "Our DFT code, r²SCAN single point (20 atoms, 676 k-points): 63 s on 16 vCPUs (Intel Xeon).", "Together these used 30 vCPU-minutes."]}}